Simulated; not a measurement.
{"formula": "C3H2F3N", "space_group": "P2_12_12_1", "property": "effective masses", "method": {"name": "r²SCAN+rVV10 without spin–orbit coupling or phonons, as the bare bands' conductivity masses, averaged over each edge's carriers at 300 K", "program": "The DFT code and BoltzTraP2 26.3.1"}, "notes": ["A carrier's mass is the harmonic mean over directions.", "The distance to the next band is the least at one k-point, among the states within 0.1 eV of the edge.", "Coordinates of k are in the reciprocal axes of the conventional cell.", "The remaining notes are on the crystal's structure and ground state.", "In a crystal of molecules, the gap in r²SCAN+rVV10 was typically 35 to 45% narrower than by G₀W₀ in our tests."], "values": {"electron_mass_mₑ": 3.1, "electron_masses_by_direction_mₑ": {"along c": 1.2, "along b": 13, "along a": 14}, "electron_density_of_states_mass_mₑ": 5.9, "effective_density_of_conduction_states_at_300_K_per_cm3": 3.6e+20, "conduction_bottom_at": "Γ", "distance_to_the_next_conduction_band_eV": 0.0, "hole_mass_mₑ": 18, "hole_masses_by_direction_mₑ": {"along c": 9.7, "along b": 23, "along a": 44}, "hole_density_of_states_mass_mₑ": 19, "effective_density_of_valence_states_at_300_K_per_cm3": 2.1e+21, "valence_top_at": "near k = (0.27, 0, 0)", "distance_to_the_next_valence_band_eV": 0.0}, "structure": {"cell": {"a": 5.443, "b": 8.324, "c": 9.097}, "sites": [["C", "4a", 0.1385, 0.2112, 0.2404], ["C", "4a", 0.1948, 0.6551, 0.6866], ["C", "4a", 0.2265, 0.8883, 0.9959], ["H", "4a", 0.0482, 0.7583, 0.252], ["H", "4a", 0.1453, 0.1125, 0.1609], ["N", "4a", 0.214, 0.1561, 0.3798], ["F", "4a", 0.0396, 0.2035, 0.8255], ["F", "4a", 0.1976, 0.5272, 0.7762], ["F", "4a", 0.2301, 0.3933, 0.0535]], "relaxed_in": "r²SCAN+rVV10", "starting_structure": "a measured one from the Crystallography Open Database"}, "ground_state": {"method": "r²SCAN+rVV10", "program": "dft", "energy_above_hull_meV_per_atom": 383, "magnetic_order": "none"}, "notes_on_the_results": {"notes": ["The valence band comes within 0.02 eV of its top at Γ too.", "The remaining notes are on the crystal's structure and ground state.", "Its volume ends 9% smaller than in the measured structure from which it began. The calculation leaves out thermal and zero-point expansion."], "on_the_method": {"known_error": "We have no test on crystals of molecules or on bands as narrow as its electrons' and holes', whose masses depend strongly on the functional, and whose real carriers often hop as small polarons."}}, "run_times": {"this_property": ["r²SCAN+rVV10 single point with band energies, 5 runs (36 atoms, 24 k-points): from 10 s (bands at 36 k-points) to 70 s (bands at 320 k-points) on 16 vCPUs, summing to 3.3 min.", "r²SCAN+rVV10 single point with band energies (36 atoms, 24 k-points, bands at 1 k-point): 8 s on 4 vCPUs (AMD EPYC).", "BoltzTraP2, band interpolation and Boltzmann transport (36 atoms, 10 bands, 455 irreducible k-points): 4 s on 4 vCPUs (AMD EPYC).", "Together these used 54 vCPU-minutes."]}}